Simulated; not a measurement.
{"formula": "Tl2ZnSe4", "space_group": "I-4", "property": "refractive index and optical absorption", "method": {"name": "r²SCAN+rVV10 by independent particles, moved to HSE06's gap, without excitons, local fields, phonons or spin–orbit coupling", "program": "dft", "known_error": "In our tests on 54 crystals with direct gaps over 1.2 eV, it missed the refractive index measured below the gap by 3% on average, while Abbe numbers were about a quarter too high, and absorption near the edge was often only half the measured."}, "notes": ["If p, d or f levels of Tl form a band edge, spin–orbit coupling mixes them, which can shrink the spread between polarisations.", "The onsets share the error of HSE06's gap. In our tests on 150 semiconductors to which it gave 1 to 4 eV, HSE06 missed the measured gap by 0.3 eV on average, and was up to about 1 eV too narrow in ionic ones.", "The remaining notes are on the crystal's structure and ground state.", "Without spin–orbit coupling, a narrow gap in r²SCAN+rVV10 of a compound of Sb, Te, Hg or Tl can be too wide as well as too narrow.", "With spin–orbit coupling a gap in r²SCAN+rVV10 is usually too narrow, so it needn't be nearer the real one than the gap without."], "caution": "Some of these results are doubtful; see the notes after them.", "structure": {"cell": {"a": 5.738, "c": 11.72}, "sites": [["Tl", "2a", 0, 0, 0], ["Tl", "2c", 0, 0.5, 0.25], ["Zn", "2b", 0, 0, 0.5], ["Se", "8g", 0.2015, 0.2657, 0.6318]], "relaxed_in": "r²SCAN+rVV10", "starting_structure": "a calculated one from the Alexandria database"}, "values": {"refractive_index_at_long_wavelengths": 3.1, "electronic_permittivity": 9.63, "refractive_index_at_589_nm": 3.69, "refractive_index_at_589_nm_by_polarisation": {"across c": 3.78, "along c": 3.51}, "birefringence_at_long_wavelengths": 0.163, "birefringence_at_589_nm": 0.27, "abbe_number": null, "onset_of_direct_absorption_at_1_per_μm_eV": 1.04, "onset_above_band_gap_eV": 0.04, "onset_of_direct_absorption_at_10_per_μm_eV": 2.08, "direct_absorption_at_589_nm_per_μm": 10, "efficiency_of_an_ideal_solar_cell_0.5_μm_thick_by_direct_absorption_percent": 29.9}, "ground_state": {"method": "r²SCAN+rVV10", "program": "dft", "energy_above_hull_meV_per_atom": 45, "magnetic_order": "none"}, "notes_on_the_results": {"notes": ["Every transition is moved up by 0.45 eV, which makes the least direct gap 1.00 eV, as in HSE06. That is also its band gap.", "The transition across r²SCAN+rVV10's least direct gap, at Γ, is allowed: its Kane energy 2|p|²/m is 5.47 eV, as a mean over polarisations (8.2 across c and 0.00 along c). That is summed over the 2 transitions within about 0.03 eV of the lowest. Another strong transition lies only 0.11 eV higher, and isn't counted.", "Some polarisation reaches 1 per μm at 1.02 eV, and at 1.14 eV all of them do, a spread of 0.12 eV. By axis, it is first reached at 1.02 eV across c and 1.14 eV along c.", "Up to 8 eV, the mean ε₂, smoothed by 0.1 eV, has peaks of 12 at 2.5 eV, 8.8 at 3.8 eV and 9.8 at 5.9 eV.", "Light of 589 nm lies above the direct gap, so the index there is the real part of a complex one, which we haven't tested and which can change fast with the wavelength. The mean index doesn't rise from 656 nm to 486, where it is 3.52 and 3.51, so it has no Abbe number.", "Sunlight (AM1.5G) offers 48.2 mA/cm² above the band gap of 1.00 eV, of which a film 500 nm thick on a mirror, with no reflection at its front, absorbs 45.8. With only the radiative loss of a perfect absorber with that gap, a film's efficiency would be 29.9%.", "Spin–orbit coupling, which is left out, narrows the least direct gap by 0.14 eV, and may move the onsets by as much."]}, "run_times": {"this_property": ["HSE06 single point (7 atoms, 75 k-points): 19 s on 16 vCPUs (Intel Xeon).", "r²SCAN+rVV10 single point with independent-particle optics (7 atoms, 200 k-points, 100-point k-mesh for the optics, 86 bands, k·p interpolation between the k-points): 77 s on 4 vCPUs (Intel Xeon).", "r²SCAN+rVV10 single point with independent-particle optics (7 atoms, 200 k-points, 1 k-point for the optics, 12 empty bands): 54 s on 4 vCPUs (Intel Xeon).", "Together these used 14 vCPU-minutes."]}}